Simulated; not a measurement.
{"formula": "Y2O3", "space_group": "Ia-3", "property": "point defect", "of": {"defect": "interstitial C"}, "method": {"name": "r²SCAN supercell at one k-point, searched from several starting structures in PBEsol, corrected for its size, and set against HSE06's band edges, with the energies of the states that are stable or nearly so from a larger supercell of 160 atoms", "program": "VASP 6.6.1, with our DFT code for the band edges and the permittivity, and pydefect 0.10.1 for the correction", "known_error": "This sort of defect wasn't checked systematically, but donors' levels deeper than 0.1 eV were 0.4 eV from measured ones on average, and anion vacancies' 0.6 eV; formation energies were 0.5 eV off for Schottky and Frenkel pairs, nearly all in halides, and a like calculation of neutral oxygen vacancies was 0.8 eV off; those tests had no larger supercell."}, "notes": ["The remaining notes are on the crystal's structure and ground state.", "The gap in r²SCAN is typically 20 to 30% too narrow, by our tests."], "caution": "Some of these results are doubtful; see the notes after them.", "structure": {"cell": {"a": 10.61}, "sites": [["Y", "8a", 0, 0, 0], ["Y", "24d", 0.2826, 0, 0.25], ["O", "48e", 0.0983, 0.1408, 0.6299]], "relaxed_in": "r²SCAN", "starting_structure": "a measured one from the Crystallography Open Database"}, "values": {"host_band_gap_eV": 5.65, "stable_charges": null, "transition_levels": [{"charges": "+4/+3", "above_valence_band_eV": null, "below_conduction_band_eV": null}, {"charges": "+3/+2", "above_valence_band_eV": null, "below_conduction_band_eV": null}, {"charges": "+2/+1", "above_valence_band_eV": 3.0, "below_conduction_band_eV": 2.65}, {"charges": "+1/0", "above_valence_band_eV": 3.55, "below_conduction_band_eV": 2.1}, {"charges": "0/-1", "above_valence_band_eV": 3.72, "below_conduction_band_eV": 1.93}, {"charges": "-1/-2", "above_valence_band_eV": 4.57, "below_conduction_band_eV": 1.08}], "formation_energy_with_fermi_level_at_valence_band_top_eV": {"+4": -5.73, "+3": null, "+2": -1.2, "+1": 1.81, "0": 5.36, "-1": 9.08, "-2": 13.65}, "formation_energy_with_fermi_level_in_mid_gap_eV": null, "growth_for_these_energies": {"favours_the_defect": "most", "chemical_potentials_from_elements_at_0_K_eV": {"C": 0.0}, "in_equilibrium_with": ["elemental C"]}, "unpaired_electrons": {"+4": 0, "+3": 1, "+2": 0, "+1": 1, "0": 2, "-1": 1, "-2": 0}, "capture_of_a_carrier": {"charge_before": 1, "captures": "hole", "zero_phonon_line_eV": 3.0, "relaxation_energy_eV": 1.28, "mean_phonon_energy_meV": 85, "huang_rhys_factor": 15.1, "classical_barrier_to_nonradiative_capture_eV": 0.58, "emission_peak_if_radiative_eV": 1.73, "emission_width_at_300_K_eV": 0.81}}, "ground_state": {"method": "r²SCAN", "program": "our DFT code", "energy_above_hull_meV_per_atom": 0, "magnetic_order": "none"}, "notes_on_the_results": {"notes": ["Charges from +4 to −2 were calculated, in a supercell of 80 atoms whose images lie 10.6 Å apart. There, at one mean-value k-point, away from Γ, VASP relaxed 33 defect structures with PBEsol, and then, with r²SCAN, the best at each charge that the defect held. A relaxation stops, often at its first step in the second functional, once it is predicted to gain under 4 meV more in the first or 8 meV in the second, and that gain is counted. One that runs out of steps may have up to 50 meV left. The size correction (after Kumagai and Oba) uses a static permittivity of 12.8.", "Aligned by the mean electrostatic potential, HSE06's valence-band top lies 0.74 eV below r²SCAN's, and its conduction-band bottom 0.24 eV above r²SCAN's, whose gap is 4.67 eV with the supercell's settings. Unless it is said below, a deep level stays put while those edges move, so its depth changes by that edge's shift.", "With r²SCAN, VASP also relaxed the states that are stable or nearly so in a larger supercell, of 160 atoms whose images lie 15.0 Å apart, and corrected them likewise. That changed their energies by +0.02 eV at +4, +0.11 eV at +3 with the electron trapped, +0.06 eV at +2, 0.00 eV at +1, −0.02 eV at 0, −0.02 eV at −1 and −0.02 eV at −2. The results include those changes, while the structures, the relaxation that follows a capture and any other state's energy are the first cell's. Counting from the valence-band top, the first cell alone gave (+4/+3) at 1.96 eV; (+3/+2) unsettled at 2.53 eV; (+2/+1) at 3.07 eV; (+1/0) at 3.57 eV; (0/−1) at 3.73 eV; (−1/−2) at 4.56 eV. Not all of that is settled.", "The charges' crossing (+4/+2) lies 2.27 eV above the valence-band top.", "At a charge of +2, it has 2 O at 1.32 Å. At a charge of +1, with one unpaired electron and 52% of the atoms' spin on one C, it has 2 O at 1.42 Å. At a charge of +4, it has 3 O at 1.29 Å, and one O atom has moved 1.0 Å towards it. At a charge of 0, with two unpaired electrons and 49% of the atoms' spin on one C, it has 1 O at 1.30 Å, and one O atom has moved 1.1 Å away from it. At a charge of −1, with one unpaired electron and 48% of the atoms' spin on one C, it has 1 O at 1.36 Å, and one O atom has moved 1.2 Å away from it. At a charge of +3 the defect has the localised electron. 37% of its orbital is on one C, with 48% in all on four O nearby. The C's 3 bonds to O, of 1.29 Å, lengthen by 0.08 Å. The C moves 0.31 Å out of the plane of those three.", "At a charge of +1 the defect can capture a hole from the valence-band top, which frees 3.00 eV. The atoms then move, by 2.6 amu^½ Å in mass-weighted distance, and give 1.28 eV to phonons, so the emission peaks at 1.73 eV. Of that relaxation, 0.35 eV is the correction for the cell's size, mostly for the ions' polarisation beyond it. The motion and its forces are only those within the cell. By the forces that set off that motion, the phonons' mean energy is 85 meV, and so the Huang–Rhys factor is 15. That makes the band 0.78 eV wide at half its height in the cold, and 0.81 eV at 300 K. The two states' parabolas cross 0.58 eV up, which is the classical barrier to capture without light. Any error in HSE06's gap passes into these energies. Stiff modes rule the phonons' mean energy, so the Huang–Rhys factor is a lower bound. The hole is taken from its band's edge, though by this method it first traps itself in this crystal, by 0.51 eV, which would lower the zero-phonon line by as much. In our tests in GaN, this method's emission peaks were 0.15 to 0.9 eV too low.", "At a charge of +3 the electron is loosely trapped. In our tests such ones came out up to 1.1 eV deeper than in HSE06, so that charge's energy and levels aren't settled. That charge may be the lowest in mid-gap, so the energy there isn't settled.", "These numbers aren't settled, and are only for information. The charges that came out stable are +4, +3, +2, +1, 0, −1 and −2. With the Fermi level at the valence-band top, the formation energy came out at −3.67 eV at a charge of +3. A localised carrier's energy is from an orbital of the distorted cell without it, and moves with its band edge from r²SCAN to HSE06. Counted from the valence-band top, the runs put the level (+4/+3) at 2.05 eV and the level (+3/+2) at 2.48 eV. In mid-gap the formation energy came out at 4.46 eV.", "With the Fermi level less than 1.43 eV above the valence-band top its energy is below zero, so it would form until it had pushed the Fermi level back.", "The size correction reaches 2.6 eV in the first supercell, so the energy at a charge of +4 is less sure. The charge 0 is stable by only 0.08 eV, which is within this method's error, so it may not be stable at all. Its structure at a charge of −2 isn't described here, and may differ by bonds that are broken or made. Each charge's spin was chosen at a k-point that splits degenerate levels, and in PBEsol unless another came close there, so a higher one may be the true one. Only its likeliest places were calculated, so a lower one may have been missed. Only the nearest neighbours are listed, so longer bonds may be left out. HSE06 often makes so wide a gap too narrow, by a few tenths of an eV or, in the widest, by over 2 eV, so levels may lie further from one edge or both than is given, and one just inside the true gap may be missed. The edges' error also passes into the formation energies of charged states, and of those with a shallow or localised carrier.", "This defect has no settled list of stable charges in r²SCAN, so the functionals aren't compared on those, or on whether it has donor or acceptor levels. Of the levels that can be compared, (+2/+1) differs most: r²SCAN and HSE06 put it 53% and 56% of the way up their gaps, and differ by 3% of the gap. Levels that aren't settled in r²SCAN are left out of this comparison, and the functionals may differ more on those. These results aren't independent: the hybrid starts from r²SCAN's structures and spins and tries no other charge, and r²SCAN takes HSE06's band edges. The defect wasn't calculated in DD-RSH-CAM.", "Across a series of dopants between the atoms in this crystal, r²SCAN and HSE06 agree on the trend of the levels that both give as values. Among 8 dopants, 32 pairs of those levels have the same charges and lie at least 5% of the gap apart in some functional, and both put 32 of these pairs in the same order. That leaves out any level that one of them doesn't settle, on which they may agree less. On whether a dopant can turn positive, negative, both or neither anywhere in the gap, they agree for 6 of the 7 whose stable charges both give. DD-RSH-CAM has too few of those levels to be compared.", "The remaining notes are on the crystal's structure and ground state.", "Only estimates put some other structures of this formula higher, so one may still be lower. They rest partly on a stored DFT result in ABINIT's r²SCAN, shifted by a fit to the scale of our DFT code's r²SCAN, and partly on structures that a learned potential relaxed, and DFT didn't."]}, "run_times": {"this_property": ["Our DFT code, r²SCAN single point (40 atoms, 3×3×3 k-mesh): 11 s on 4 vCPUs (Intel Xeon 6975P-C).", "Our DFT code, HSE06 single point with band energies (40 atoms, 2×2×2 k-mesh, bands at 2 k-points): 1.7 min on 16 vCPUs (AMD EPYC).", "Our DFT code, r²SCAN single point with band energies (40 atoms, 32 k-points, bands at 4 k-points): 79 s on 4 vCPUs (AMD EPYC 7R43).", "Our DFT code, r²SCAN DFPT Γ-point phonons, permittivity and Born charges with their ground state (40 atoms, 3×3×3 k-mesh, further k-points of its own for the field's response): 6 s on one H100 GPU.", "pydefect, finite-size charge corrections, 45 runs: 2 to 4 s each on 4 vCPUs (AMD EPYC), summing to 1.8 min.", "Its runs, timed or not, include those on the perfect crystal, and any on an element, but not those behind its hull of competing phases."]}}